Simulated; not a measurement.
{"formula": "In4(P2S6)3", "space_group": "P2_1/c", "property": "relaxed structure and ground state", "method": {"name": "r²SCAN", "program": "dft", "in_general": "The crystal is relaxed with density functional theory in a plane-wave PAW code, using r²SCAN, a meta-GGA functional, with spin. DFT starts from a learned potential's guess (PET-MAD or PET-OMat) where that lies near the starting structure, and from the starting structure too where the guess goes far. A few collinear magnetic orders are tried wherever a moment survives, and the relaxation keeps the starting symmetry unless such an order lowers it. All this is at 0 K, for perfectly ordered crystals, without zero-point energy, spin–orbit coupling, a Hubbard U or long-range dispersion forces."}, "notes": ["Its formula, as written here, counts as 2 formula units."], "values": {"volume_Å3_per_atom": 23.64, "density_g_per_cm3": 3.07, "formation_energy_eV_per_atom": -0.49, "cohesive_energy_eV_per_atom": 3.46, "band_gap_eV": 1.89, "least_direct_gap_eV": 1.93, "magnetic_order": "none"}, "structure": {"cell": {"a": 7.095, "b": 10.601, "c": 18.382, "beta": 106.76}, "sites": [["In", "4e", 0.0003, 0.1491, 0.3243], ["In", "4e", 0.0022, 0.1788, 0.0102], ["P", "4e", 0.1632, 0.0081, 0.8529], ["P", "4e", 0.1646, 0.513, 0.6851], ["P", "4e", 0.164, 0.0038, 0.5151], ["S", "4e", 0.2371, 0.505, 0.5835], ["S", "4e", 0.2391, 0.5091, 0.9182], ["S", "4e", 0.2367, 0.1733, 0.9141], ["S", "4e", 0.2477, 0.0154, 0.7577], ["S", "4e", 0.2422, 0.6567, 0.0802], ["S", "4e", 0.2493, 0.6506, 0.4137], ["S", "4e", 0.249, 0.6735, 0.7431], ["S", "4e", 0.2516, 0.1463, 0.2445], ["S", "4e", 0.2505, 0.1552, 0.5831]], "relaxed_in": "r²SCAN", "starting_structure": "a measured one from the Crystallography Open Database", "before_relaxation": {"space_group": "P2_1/c", "cell": {"a": 6.842, "b": 10.528, "c": 18.266, "beta": 107.67}, "sites": [["In", "4e", 0.0017, 0.1505, 0.3237], ["In", "4e", 0.0024, 0.1801, 0.012], ["P", "4e", 0.1702, 0.008, 0.8538], ["P", "4e", 0.1697, 0.5129, 0.6851], ["P", "4e", 0.1706, 0.0023, 0.5161], ["S", "4e", 0.2454, 0.5045, 0.5837], ["S", "4e", 0.2462, 0.5104, 0.918], ["S", "4e", 0.2476, 0.1735, 0.9162], ["S", "4e", 0.2523, 0.0173, 0.7567], ["S", "4e", 0.2518, 0.6574, 0.0814], ["S", "4e", 0.259, 0.6532, 0.4138], ["S", "4e", 0.2588, 0.674, 0.7457], ["S", "4e", 0.261, 0.149, 0.2445], ["S", "4e", 0.2622, 0.155, 0.5847]]}}, "measured": ["Measured at an unlisted temperature: a = 6.842 Å, b = 10.528 Å, c = 18.266 Å and β = 107.67° (Diehl and Carpentier, Acta Crystallographica B 34, 1097, 1978; COD 2106499). The relaxed volume is 5.6% larger. In the measured cell, the relaxed fractional coordinates put every atom within 0.08 Å of its measured place."], "notes_on_the_results": {"notes": ["Relaxed In₄(P₂S₆)₃ (its formula unit is taken as In₂P₃S₉): space group P2_1/c, 56 atoms in the primitive cell, 23.64 Å³ per atom, 3.07 g/cm³", "Neighbours: In1 and In2 have 6 S at 2.58 to 2.79 Å [InS₆ octahedron, angles 80 to 106°]. P1, P2 and P3 have 3 S at 2.01 to 2.08 Å and 1 P at 2.23 Å. S1, S3 and S5 have 1 P at 2.06 to 2.08 Å and 2 In at 2.66 to 2.79 Å. S2, S4, S6, S7, S8 and S9 have 1 P at 2.01 to 2.02 Å and 1 In at 2.58 to 2.64 Å (P–S–In 99 to 107°). The shortest In–In distance is 3.81 Å.", "The strongest bonds, judged by their lengths, form layers, and the shortest contact between those is S–S at 3.95 Å.", "Formation energy: −0.490 eV per atom, from tetragonal In (space group I4/mmm), black P (space group Cmce; measured enthalpies usually start from red P or else from white P, which lies higher) and orthorhombic S₈ (space group Fddd).", "Magnetism: no moments survive from a start with parallel spins.", "Band gap (r²SCAN): 1.89 eV, indirect, from the zone-boundary point k = (0.5, 0, 0) to Γ. The least direct gap is 1.93 eV, at Γ. Here k is in the reciprocal axes of the conventional cell."]}, "run_times": {"this_calculation": ["The learned potential PET-MAD, first guess at the structure, which DFT may not use (56 atoms): 12 s on 4 vCPUs (Intel Xeon).", "r²SCAN single point (56 atoms, 12 k-points, spin-polarised): 22 s on 16 vCPUs (AMD EPYC).", "r²SCAN relaxation, 2 runs (56 atoms): 40 s (36 k-points, 2 steps) and 58 s (12 k-points, 9 steps) on 16 vCPUs.", "r²SCAN single point with band energies, 2 runs (56 atoms, 12 k-points): 38 s (bands at 34 k-points) and 38 s (bands at 11 k-points) on 16 vCPUs (Intel Xeon).", "Together these used 53 vCPU-minutes."]}}